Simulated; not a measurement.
{"formula": "Ba2ScGaTe5", "space_group": "Cmc2_1", "property": "electronic permittivity and Born charges", "method": {"name": "HSE06 perturbation theory, with the ions held, on the structure from r²SCAN+rVV10", "program": "dft", "known_error": "In our tests of HSE06 on 19 crystals without moments, the electronic permittivity was typically 2% from the measured one, and at worst 35% too low."}, "notes": ["The indices and the reflectance, at normal incidence, hold well below the gap and above the vibrations, and the polarisability is by Clausius and Mossotti's relation. A single permittivity is a mean over directions, and the single index and the reflectance follow from the mean electronic permittivity. The principal indices are listed lowest first, and the birefringence is their spread.", "Tensors have x along a and y in the plane of a and b, and a Born tensor is that of the atom at its site's listed position, with a row for each direction of the field. An element's sites are numbered in the structure's order.", "The structure's stability wasn't tested in HSE06.", "The values leave out spin–orbit coupling.", "The remaining notes are on the crystal's structure and ground state.", "Without spin–orbit coupling, a narrow gap in r²SCAN+rVV10 of a compound of Sb, Te, Hg or Tl can be too wide as well as too narrow.", "With spin–orbit coupling a gap in r²SCAN+rVV10 is usually too narrow, so it needn't be nearer the real one than the gap without."], "caution": "Some of these results are doubtful; see the notes after them.", "values": {"electronic_permittivity": 7.54, "refractive_index": 2.75, "principal_refractive_indices": [2.658, 2.722, 2.852], "birefringence": 0.194, "reflectance_below_the_gap": 0.217, "electronic_polarisability_Å3_per_formula_unit": 50.4, "electronic_permittivity_tensor": [[8.13, 0, 0], [0, 7.06, 0], [0, 0, 7.41]], "born_charges_e": [{"site": "Ba1", "mean": 2.68, "tensor": [[2.45, 0, 0], [0, 2.59, 0.6], [0, 0.44, 3.0]]}, {"site": "Ba2", "mean": 2.88, "tensor": [[2.66, 0, 0], [0, 2.93, -0.62], [0, 0.03, 3.05]]}, {"site": "Sc", "mean": 3.42, "tensor": [[4.57, 0, 0], [0, 3.29, -0.3], [0, -0.33, 2.4]]}, {"site": "Ga", "mean": 2.47, "tensor": [[2.95, 0, 0], [0, 2.31, 0.37], [0, 0.46, 2.17]]}, {"site": "Te1", "mean": -2.0, "tensor": [[-2.82, 0, 0], [0, -1.82, 0.06], [0, 0.1, -1.35]]}, {"site": "Te2", "mean": -2.57, "tensor": [[-3.46, 0, 0], [0, -1.59, -0.02], [0, 0, -2.66]]}, {"site": "Te3", "mean": -2.36, "tensor": [[-2.52, 0, 0], [0, -2.45, 0.08], [0, -0.09, -2.12]]}, {"site": "Te4", "mean": -2.44, "tensor": [[-2.06, 0, 0], [0, -2.79, -0.01], [0, -0.06, -2.46]]}, {"site": "Te5", "mean": -2.09, "tensor": [[-1.76, 0, 0], [0, -2.47, -0.13], [0, -0.23, -2.04]]}]}, "structure": {"cell": {"a": 4.399, "b": 19.975, "c": 14.022}, "sites": [["Ba", "4a", 0, 0.1223, 0], ["Ba", "4a", 0, 0.13, 0.3682], ["Sc", "4a", 0, 0.2064, 0.6649], ["Ga", "4a", 0, 0.4392, 0.259], ["Te", "4a", 0, 0.0497, 0.6491], ["Te", "4a", 0, 0.2957, 0.029], ["Te", "4a", 0, 0.3101, 0.3124], ["Te", "4a", 0, 0.348, 0.6824], ["Te", "4a", 0, 0.5016, 0.4194]], "relaxed_in": "r²SCAN+rVV10", "starting_structure": "a calculated one from the Alexandria database"}, "ground_state": {"method": "r²SCAN+rVV10", "program": "dft", "energy_above_hull_meV_per_atom": 6, "magnetic_order": "none"}, "notes_on_the_results": {"notes": ["Those differ slightly, which adds to the error of any difference between the runs, and can by itself fail a check.", "The field's k-mesh was a little too coarse. So HSE06's response is corrected by two thirds of the change that r²SCAN shows from that mesh to a converged one, since HSE06's electronic permittivity changed by about that share in our tests. Uncorrected, the mean electronic permittivity is 7.36.", "Where the gap without exact exchange is narrow or closed, as it is here, HSE06's electronic permittivity can be far off."]}, "run_times": {"this_property": ["HSE06 single point (18 atoms, 20 k-points): 73 s on 16 vCPUs (Intel Xeon).", "HSE06 DFPT permittivity and Born charges with their ground state (18 atoms, 20 k-points): 61 min on 32 vCPUs (Intel Xeon).", "r²SCAN DFPT permittivity and Born charges with their ground state (18 atoms, 20 k-points): 4.7 min on 16 vCPUs (Intel Xeon).", "r²SCAN DFPT permittivity and Born charges with their ground state (18 atoms, 81 k-points, 300-point k-mesh for the density and further k-points of its own for the field's response): 11 min on 16 vCPUs (Intel Xeon).", "Together these used 37 vCPU-hours."]}}